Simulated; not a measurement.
{"property": "capture of carriers at a defect's level", "host": "silicon", "formula": "Si", "space_group": "Fd-3m", "defect": "Ge on a site of Si next to a vacancy of Si", "symbol": "Ge_Si–v_Si", "level": "(-1/-2)", "series": ["Capture at the levels of Ge_Si–v_Si in silicon", "Capture at the (-1/-2) level of Ge_Si in silicon, alone and with a neighbouring defect", "Capture at the (-1/-2) level of v_Si in silicon, alone and with a neighbouring defect"], "method": "Every value is calculated by DFT, and not measured, in our plane-wave PAW DFT code. Each is under its method's name: the screened hybrid HSE06; DD-r²SCAN, which is r²SCAN with a share of 1/ε∞ = 0.089 of unscreened exact exchange; the middle-range hybrid HISS; or plain r²SCAN, whose gap is too narrow. The cell has 216 sites, on r²SCAN's lattice, with a shifted 2×2×2 k-mesh and smooth cutoffs centred on 300 eV (HSE06 and HISS) and 360 eV (DD-r²SCAN and r²SCAN). Each charge's start came from a search of many sites, shapes and spins in r²SCAN and HSE06, on an earlier build. HSE06 relaxed those starts. To find two states that a downhill path joins, one charge's structure is then given the other charge and relaxed. Each method relaxed both states at those spins, and followed each along the line through the minima, with closed shells kept unpolarised. Lower electronic states were searched for at both minima's structures, and not at the other points. The points take a looser SCF tolerance than the default, which moved a test's energy by under 0.2 meV. Where the carrier leaves its orbital on the defect, the difference of the two curves is extended as a straight line. Levels have Kumagai and Oba's correction (Phys. Rev. B 89, 195205), and count from that method's own band edges. Cross-sections follow Alkauskas, Yan and Van de Walle (Phys. Rev. B 90, 075202), on each method's anharmonic curves. All take HSE06's electron–phonon coupling with the bands within 26 meV of the edge, uncorrected for the cell's charge, and a point charge's Sommerfeld factor at HSE06's harmonic mean mass. That analysis is by our own code. There is no spin–orbit coupling, dispersion term, vibrational entropy or narrowing of the gap by vibrations.", "lab_check": {"result": "This kind missed most of the marks that were set before it was compared with measurements. Only its levels passed. The figures are HSE06's, mostly for Si, Ge and GaN, and no gate oxide or silicon nitride was checked.", "levels": "Passed in HSE06 and DD-r²SCAN, and missed in the other two. 55 of 57 were found, and missed by 0.13 eV on average (10% of the gap), and by up to 0.67. DD-r²SCAN's missed by 0.13, HISS's by 0.18 and r²SCAN's by 0.28. Differences within a host missed by 0.14 eV, which is 90% of their mean size, though those over 0.2 eV had the right sign in 93% of pairs. The only three in oxides (Ga₂O₃ and ZnO) were all about 0.4 eV too shallow (34 to 71% of their depth). HSE06's gaps of GaN and AlN are 8% too narrow, and the other hybrids' 5 to 16% too wide. Oxides' gaps may be further off.", "relaxation_energies": "Missed. 20 were too large by 0.17 eV on average (53% of the measured mean), as an offset and not a factor, and the other hybrids' were larger still. In GaN about 0.07 eV of that comes from how the measured ones are defined. Changes within a host were good to 28%, and those over 0.1 eV had the right sign in 96% of pairs. Ten phonon energies were 37% too low, largely as they leave out the ions beyond the cell.", "light": "Missed. All 16 energies were too low, by 0.45 eV on average (17%; DD-r²SCAN's missed by 12% and HISS's by 11%) and by up to 1.3 in ZnO, though changes over 0.2 eV within a host all had the right sign. Ten widths in GaN were within 11% on average, but their order was unreliable.", "cross_sections": "Missed badly. 30 of 44 got a value. The 16 that release under three times their relaxation energy were off by a median factor of 10, and by up to 10⁵. The other 14 were off by a median factor of about 6,000, and by up to 10¹⁰ or more, nearly all too low, as were all 7 at attractive centres.", "barriers": "Missed. The cross-sections' own had a value for only 11, which missed by 0.02 eV on average, or as much as their size. Of the 16 classical barriers on the curves, 8 were under 0.1 eV, and the rest were 0.12 to 2.3 eV. So a high barrier or a small cross-section here doesn't show that the real capture is slow."}, "known_error": "A random sample, of 69 levels of 25 defects, was repeated in HSE06 in a cell about twice as large, at one k-point. In gaps over 2 eV the levels moved by 0.3% of the gap on average, the relaxation energies by 1.5% of their mean and the barriers by 5% of theirs. In narrower gaps those were 1.3%, 7% and 27%, the last mostly in a few cases. Cross-sections typically moved under twofold, but at worst by over 10⁵ (in Ge). By the later, fuller set of those repeats, about one in nine distances between the minima, and one in seven Huang–Rhys factors, moved by 10% or more. Searching 26 crossings in all coordinates changed their barriers by about 20% of their mean, and lowered 5 by over 0.1 eV. In a small cell, VASP's HSE06 repeated 172 sums of the two relaxation energies to 0.3% of their mean in the wider gaps, and to 0.5% in the narrower. In one more it ended in another electronic state, and was 55% higher. A barrier that rests on an extended curve is rough. Searching 61 defects again, with three times the random moves, found a lower state at 7 of their 183 stable charges (4%).", "definitions": "Q is the mass-weighted distance along the straight line from the higher charge's minimum (x = 0) to the lower's (x = 1). A charge's relaxation energy is its energy at the other's structure above its own minimum. Its phonon energy is from the cell's curvature along Q about that minimum, and its Huang–Rhys factor counts the phonons in its relaxation. A barrier on the curves is the least classical energy at which the two states meet, with the carrier at its band's edge. Tunnelling or a crossing off the line can make a real activation energy far lower, and a repulsive centre's field adds to it. Marcus's is (released − λ)²/4λ, for the mean relaxation energy λ, where the two are within twofold. A capture is inverted if it releases more than the final charge's relaxation energy. Light's energies are vertical ones, between the level and that band's edge. They're given where they lie in the gap and both charges keep the carrier on the defect, and don't show that it glows. A width is at half height, for a Gaussian. It takes one vibration along the line for all those in the cell, and so is narrower than they would give wherever soft and stiff ones both take part. A cross-section is for direct capture by many phonons alone, into one final structure, and is the coefficient over √(3kT/m), with the density-of-states mass. It leaves out capture through excited or hydrogen-like states, other vibrations, Auger capture and light, so a real one can be far larger. The carrier is taken to be in its band, though many oxides trap holes by themselves. A host's atom between the sites, with an empty site beside it, has sometimes just swung aside by about 1 Å, with its bonds whole. A small v is a vacancy.", "notes_with_values_in_HSE06_unless_they_name_another_method": ["Some of these results are doubtful; see the notes after them."], "band_gap_eV": {"HSE06": 1.14, "DD-r²SCAN": 1.15, "HISS": 1.42, "r²SCAN": 0.77}, "level_above_valence_band_eV": {"HSE06": 1.0, "DD-r²SCAN": 1.01, "HISS": 1.35, "r²SCAN": 0.78}, "distance_between_the_minima_u½Å": {"HSE06": 6.12, "DD-r²SCAN": 6.06, "HISS": 6.06, "r²SCAN": 6.0}, "longest_move_of_an_atom_Å": {"HSE06": 0.73, "DD-r²SCAN": 0.74, "HISS": 0.73, "r²SCAN": 0.73}, "states": [{"charge": -1, "net_spin_μB": 1, "structure_in_HSE06": "One Ge lies 0.35 Å from a 4-fold site of Si, with 3 Si at 2.42 to 2.47 Å. A 4-fold site of Si is empty, 2.03 Å from the Ge.", "relaxation_energy_eV": {"HSE06": 0.28, "DD-r²SCAN": 0.28, "HISS": 0.45, "r²SCAN": 0.19}, "phonon_energy_meV": {"HSE06": 14, "DD-r²SCAN": 14, "HISS": 16, "r²SCAN": 14}, "Huang_Rhys_factor": {"HSE06": 20.0, "DD-r²SCAN": 19.0, "HISS": 28.0, "r²SCAN": 14.0}}, {"charge": -2, "net_spin_μB": 0, "structure_in_HSE06": "One Si lies between the sites, with 5 Si at 2.57 to 2.67 Å and 1 Ge at 2.76 Å. One Ge lies 0.34 Å from a 4-fold site of Si, with 4 Si at 2.41 to 2.76 Å. A 4-fold site of Si is empty, 1.08 Å from the Si and 3.51 Å from the Ge. A 4-fold site of Si is empty, 1.28 Å from the Si and 2.08 Å from the Ge. The two empty sites are 2.36 Å apart. Those two atoms are 2.76 Å apart.", "relaxation_energy_eV": {"HSE06": 0.29, "DD-r²SCAN": 0.32, "HISS": 0.29, "r²SCAN": 0.28}, "phonon_energy_meV": {"HSE06": 17, "DD-r²SCAN": 17, "HISS": 18, "r²SCAN": 16}, "Huang_Rhys_factor": {"HSE06": 18.0, "DD-r²SCAN": 19.0, "HISS": 17.0, "r²SCAN": 17.0}}], "electron_capture": {"reaction": "Ge_Si–v_Si(-1) + e⁻ → Ge_Si–v_Si(-2)", "centre": "repulsive", "energy_released_eV": {"HSE06": 0.14, "DD-r²SCAN": 0.14, "HISS": 0.07, "r²SCAN": 0.0}, "barrier_on_the_curves_eV": {"HSE06": 0.07, "DD-r²SCAN": 0.07, "HISS": 0.12, "r²SCAN": 0.12}, "Marcus's_barrier_eV": {"HSE06": 0.02, "DD-r²SCAN": 0.02, "HISS": 0.06, "r²SCAN": 0.06}, "absorbed_light_that_frees_the_carrier_eV": {"HSE06": 0.42, "DD-r²SCAN": 0.42, "HISS": 0.52, "r²SCAN": 0.18}, "direct_multiphonon_cross_section_at_300_K_cm²": {"HSE06": 1.6e-17, "DD-r²SCAN": 1.2e-17, "HISS": 1.7e-18, "r²SCAN": 6.6e-19}, "its_range_among_the_hybrids_in_decades": 1.0, "in_HSE06": {"coupling_eV_per_u½Å": 0.0054, "coupling_taken_at": "Ge_Si–v_Si(-2)", "Sommerfeld_factor_at_300_K": 0.034, "coefficient_at_300_K_cm³_per_s": 3.3e-10, "cross_section_cm²": {"150 K": 7.8e-19, "450 K": 4.2e-17}, "its_activation_energy_near_300_K_eV": 0.08}}, "hole_capture": {"reaction": "Ge_Si–v_Si(-2) + h⁺ → Ge_Si–v_Si(-1)", "centre": "attractive", "energy_released_eV": {"HSE06": 1.0, "DD-r²SCAN": 1.01, "HISS": 1.35, "r²SCAN": 0.78}, "barrier_on_the_curves_eV": {"HSE06": "not found, as too few points count", "DD-r²SCAN": "not found, as too few points count", "HISS": "not found, as too few points count", "r²SCAN": "not found, as the level stops moving"}, "Marcus's_barrier_eV": {"HSE06": 0.44, "DD-r²SCAN": 0.43, "HISS": 0.64, "r²SCAN": 0.32}, "emitted_light_eV": {"HSE06": 0.72, "DD-r²SCAN": 0.73, "HISS": 0.9, "r²SCAN": 0.59}, "its_width_at_0_K_eV": {"HSE06": 0.05, "DD-r²SCAN": 0.05, "HISS": 0.07, "r²SCAN": 0.03}, "no_cross_section": "The curves give none."}, "agreement_between_methods": {"the_level_lies": {"in the gap's upper half": "HSE06, DD-r²SCAN and HISS", "outside the gap": "r²SCAN"}, "the_electron's_capture_is": {"not inverted": "HSE06, DD-r²SCAN, HISS and r²SCAN"}, "the_hole's_capture_is": {"inverted": "HSE06, DD-r²SCAN, HISS and r²SCAN"}, "range_of_λ_among_the_hybrids_as_percent_of_its_mean": 26}, "atoms_in_HSE06": {"orbital_that_takes_the_carrier": "By Löwdin's projections at x = 0.43 and one k-point, which can make like atoms differ, it has 31% on Si3 (mostly p) and 16% on Ge1 (mostly p), and 11% on the half of the atoms that is furthest from the defect.", "bonds_and_near_distances_that_change_most_Å_from_-1_to_-2": ["Si3–Si1 3.544 → 2.673", "Si1–Ge1 3.391 → 2.756", "Si1–Si9 2.380 → 2.629", "Si1–Si10 2.375 → 2.567", "Si3–Ge1 3.367 → 3.523", "Si2–Si1 2.809 → 2.673", "Si1–Si7 2.522 → 2.629", "Si11–Si3 2.349 → 2.446", "Si2–Si8 2.522 → 2.446"], "shortest_distances_between_a_vacancy's_neighbours_Å": ["Si–Si 2.81 → 2.67 (3.85 in the perfect crystal)", "Si–Ge 3.39 → 2.76 (3.85 in the perfect crystal)", "Si–Si 3.54 → 2.67 (3.85 in the perfect crystal)", "Si–Ge 3.37 → 3.52 (3.85 in the perfect crystal)", "Si–Ge 3.39 → 3.52 (3.85 in the perfect crystal)", "Si–Si 3.54 → 3.55 (3.85 in the perfect crystal)"], "columns": "atom | place at x = 0, in Å from the defect's middle | move to x = 1, in Å | moments at x = 0 and 1, in μB", "nearest_atoms": ["Ge1 | 0.56 0.56 -0.63 | -0.01 0.22 0.14 | 0.12 0.00", "Si1 | -1.56 0.42 2.01 | 0.23 -0.32 -0.61 | 0.02 0.00", "Si2 | 0.42 -1.56 2.01 | 0.12 -0.12 0.02 | 0.02 0.00", "Si3 | -1.82 -1.82 -0.72 | -0.15 0.14 0.24 | 0.33 0.00", "Si4 | -0.52 2.13 -2.11 | -0.03 0.06 0.01 | 0.01 0.00", "Si5 | 2.13 -0.52 -2.11 | -0.08 0.02 0.12 | 0.01 0.00", "Si6 | 2.09 2.09 0.58 | 0.08 0.10 0.04 | 0.06 0.00", "Si7 | -3.06 1.94 0.66 | -0.01 -0.01 -0.05 | 0.00 0.00", "Si8 | 1.94 -3.06 0.66 | 0.07 -0.07 0.05 | 0.00 0.00", "Si9 | -0.52 2.10 3.35 | -0.02 -0.17 -0.22 | 0.01 0.00", "Si10 | -3.23 -0.60 3.36 | 0.15 -0.01 -0.22 | 0.01 0.00", "Si11 | -0.58 -3.25 -2.11 | -0.06 0.12 0.17 | 0.03 0.00"]}, "curves_in_HSE06": {"columns": "x | Q in u½Å | the cell's energy in eV above its own minimum, of Ge_Si–v_Si(-1) | of Ge_Si–v_Si(-2). Brackets mark a point that the curve leaves out, as one charge's electrons are changing their state there or before it, and a dash one that wasn't obtained.", "points": ["-1.40 | -8.57 | 2.575 | (3.059)", "-1.03 | -6.32 | 1.394 | 1.880", "-0.70 | -4.29 | 0.617 | 1.067", "-0.41 | -2.53 | 0.200 | 0.602", "0.00 | 0.00 | 0.000 | 0.294", "0.14 | 0.88 | 0.016 | 0.251", "0.29 | 1.75 | 0.057 | 0.214", "0.43 | 2.63 | 0.107 | 0.173", "0.57 | 3.50 | 0.156 | 0.123", "0.71 | 4.37 | 0.199 | 0.069", "0.86 | 5.25 | 0.238 | 0.021", "1.00 | 6.12 | 0.283 | 0.000", "1.39 | 8.51 | (0.600) | 0.286", "1.54 | 9.43 | – | 0.631", "1.75 | 10.71 | – | 1.433", "1.95 | 11.95 | – | 2.620"]}, "host_crystal": {"primitive_cell_Å": ["0.0000 2.7221 -2.7221", "-2.7221 -2.7221 0.0000", "0.0000 2.7221 2.7221"], "supercell_matrix": [[-3, -6, -3], [-3, 0, 3], [-3, 0, -3]], "nearest_image_Å": 16.3, "means_over_directions_in_HSE06": {"optical_permittivity": 11.22, "static_permittivity": 11.2}, "masses_of_one_band_and_valley_in_HSE06": {"electron": {"density_of_states": 0.32, "harmonic_mean": 0.26}, "hole": {"density_of_states": 0.57, "harmonic_mean": 0.22}}}, "notes_on_the_results": {"notes_with_values_in_HSE06_unless_they_name_another_method": ["This Ge_Si–v_Si(-1) lies 0.04 eV above the lowest that was found at that charge, which has a net spin of 3 μB against this one's 1. The level between the two charges' lowest states is at 1.04 eV from the valence band's edge.", "One carrier changes the net spin by only 1 μB, so no single capture joins the two charges' lowest states.", "In HSE06, DD-r²SCAN, HISS and r²SCAN an atom moves by over 0.6 Å, so one straight vibration describes the change only roughly.", "In r²SCAN the level lies outside the gap, so one of the two charges would give up its carrier to a band.", "In r²SCAN the level stops moving along the line before it reaches the valence band. An excited state, which an extended curve may follow, or other motions could still take it there, so this doesn't show that holes are captured slowly.", "In r²SCAN the carrier moves to other atoms on the way to the valence band, and the curves follow it. Its first orbital might still reach the band."]}, "run_times": ["HSE06 relaxation and search for lower electronic states in our DFT code, 3 runs (215 atoms): 30 to 77 s each on one H200.", "HSE06 in our DFT code: both charges' relaxations, the points of both curves, and the searches for lower electronic states (215 atoms): 379 s on one H200.", "HSE06 relaxation of the perfect supercell, and band edges in the primitive cell, in our DFT code (216 atoms): 23 s on one H200.", "HSE06 electron–phonon couplings with the band edges in our DFT code (215 atoms): 220 s on one H200.", "DD-r²SCAN in our DFT code: both charges' relaxations, the points of both curves, and the searches for lower electronic states (215 atoms): 775 s on one H200.", "DD-r²SCAN relaxation of the perfect supercell, and band edges in the primitive cell, in our DFT code (216 atoms): 19 s on one H200.", "HISS in our DFT code: both charges' relaxations, the points of both curves, and the searches for lower electronic states (215 atoms): 354 s on one H200.", "HISS relaxation of the perfect supercell, and band edges in the primitive cell, in our DFT code (216 atoms): 29 s on one H100.", "r²SCAN in our DFT code: both charges' relaxations, the points of both curves, and the searches for lower electronic states (215 atoms): 3,190 s on 32 vCPUs (AMD EPYC).", "r²SCAN relaxation of the perfect supercell, and band edges in the primitive cell, in our DFT code (216 atoms): 34 s on 32 vCPUs (AMD EPYC)."]}